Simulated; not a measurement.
{"formula": "C10H8N2O8Se2V2", "space_group": "P-1", "property": "electric field gradients and quadrupole couplings", "method": {"name": "r²SCAN+rVV10", "program": "dft", "known_error": "In our tests on 74 crystals, none a known magnet or with a U, 83 quadrupole couplings lay typically 10% from the measured ones, but small ones can be far off, and in four salts with nearly degenerate d orbitals Fe's Mössbauer splittings were mostly 1.6 to 3 times too large."}, "notes": ["The gradients are for atoms at rest. Vzz is the tensor's principal value of largest size. A coupling is the size of eQVzz/h, for the isotope's tabulated quadrupole moment Q (Stone, IAEA, INDC(NDS)-0833, 2021). A site's number counts its element's sites in the structure's order.", "The gradients are those of the magnetic state, whose order, uneven filling of the orbitals or slight distortion can give a site a gradient or an asymmetry that the structure's symmetry forbids. Where it makes a site's atoms differ, the largest is given. An NQR line leaves out the hyperfine field of that order, which would split it.", "Our tests had no ²H, and no ¹⁴N in a molecule. Where water or a CH₃, NH₃ or NH₄ group turns, a measured coupling is an average, and can be far smaller.", "The remaining notes are on the crystal's structure and ground state.", "Without a U, the gap in r²SCAN+rVV10 of a compound with moments on an open d shell can be several times too narrow.", "r²SCAN+rVV10 can choose the wrong magnetic order, or give one to a crystal that really has none."], "caution": "Some of these results are doubtful; see the notes after them.", "structure": {"cell": {"a": 7.048, "b": 10.835, "c": 10.909, "alpha": 115.17, "beta": 106.62, "gamma": 93.54}, "sites": [["N", "2i", 0.0134, 0.3064, 0.1138], ["N", "2i", 0.0319, 0.804, 0.5731], ["H", "2i", 0.0429, 0.4045, 0.5774], ["H", "2i", 0.1028, 0.8951, 0.9362], ["H", "2i", 0.1355, 1.0095, 0.7279], ["H", "2i", 0.1559, 0.5074, 0.1788], ["H", "2i", 0.2266, 0.0616, 0.178], ["H", "2i", 0.2843, 0.544, 0.528], ["H", "2i", 0.472, 0.9786, 0.8431], ["H", "2i", 0.4962, 0.4801, 0.2892], ["V", "2i", 0.2594, 0.1738, 0.5334], ["V", "2i", 0.2687, 0.6784, 0.0094], ["C", "2i", 0.035, 0.1839, 0.1137], ["C", "2i", 0.0738, 0.676, 0.5186], ["C", "2i", 0.1754, 0.9084, 0.6876], ["C", "2i", 0.1788, 0.4094, 0.1787], ["C", "2i", 0.2196, 0.16, 0.1753], ["C", "2i", 0.2567, 0.6483, 0.5776], ["C", "2i", 0.3637, 0.8894, 0.7508], ["C", "2i", 0.3693, 0.3933, 0.2418], ["C", "2i", 0.3931, 0.2659, 0.2399], ["C", "2i", 0.4077, 0.7571, 0.6962], ["O", "2i", 0.1631, 0.231, 0.6942], ["O", "2i", 0.1646, 0.7536, 0.1656], ["O", "2i", 0.1953, 0.9968, 0.3651], ["O", "2i", 0.1978, 0.4909, 0.8555], ["O", "2i", 0.3893, 0.2974, 0.5307], ["O", "2i", 0.4098, 0.79, 0.9969], ["O", "2i", 0.4725, 0.1036, 0.6363], ["O", "2i", 0.4723, 0.6144, 0.126], ["Se", "2i", 0.2858, 0.3509, 0.8697], ["Se", "2i", 0.2848, 0.8487, 0.3491]], "relaxed_in": "r²SCAN+rVV10", "starting_structure": "a measured one from the Crystallography Open Database"}, "values": {"sites": {"N1": {"Vzz_1e21_V_per_m2": -6.11, "asymmetry": 0.1, "isotope": "14N", "quadrupole_coupling_size_MHz": 3.02, "highest_NQR_line_MHz": 2.34}, "N2": {"Vzz_1e21_V_per_m2": -6.01, "asymmetry": 0.09, "isotope": "14N", "quadrupole_coupling_size_MHz": 2.97, "highest_NQR_line_MHz": 2.3}, "H1": {"Vzz_1e21_V_per_m2": 2.76, "asymmetry": 0.09, "isotope": "2H", "quadrupole_coupling_size_MHz": 0.191, "highest_NQR_line_MHz": 0.147}, "H2": {"Vzz_1e21_V_per_m2": 2.82, "asymmetry": 0.07, "isotope": "2H", "quadrupole_coupling_size_MHz": 0.195, "highest_NQR_line_MHz": 0.15}, "H3": {"Vzz_1e21_V_per_m2": 2.76, "asymmetry": 0.07, "isotope": "2H", "quadrupole_coupling_size_MHz": 0.191, "highest_NQR_line_MHz": 0.146}, "H4": {"Vzz_1e21_V_per_m2": 2.78, "asymmetry": 0.07, "isotope": "2H", "quadrupole_coupling_size_MHz": 0.192, "highest_NQR_line_MHz": 0.147}, "H5": {"Vzz_1e21_V_per_m2": 2.81, "asymmetry": 0.07, "isotope": "2H", "quadrupole_coupling_size_MHz": 0.194, "highest_NQR_line_MHz": 0.149}, "H6": {"Vzz_1e21_V_per_m2": 2.81, "asymmetry": 0.07, "isotope": "2H", "quadrupole_coupling_size_MHz": 0.194, "highest_NQR_line_MHz": 0.149}, "H7": {"Vzz_1e21_V_per_m2": 2.77, "asymmetry": 0.07, "isotope": "2H", "quadrupole_coupling_size_MHz": 0.191, "highest_NQR_line_MHz": 0.147}, "H8": {"Vzz_1e21_V_per_m2": 2.79, "asymmetry": 0.07, "isotope": "2H", "quadrupole_coupling_size_MHz": 0.193, "highest_NQR_line_MHz": 0.148}, "V1": {"Vzz_1e21_V_per_m2": 6.37, "asymmetry": 0.45, "Vzz_axis": "towards a neighbouring O", "isotope": "51V", "quadrupole_coupling_size_MHz": 8.0, "highest_NQR_line_MHz": 1.68}, "V2": {"Vzz_1e21_V_per_m2": 5.69, "asymmetry": 0.38, "Vzz_axis": "towards a neighbouring O", "isotope": "51V", "quadrupole_coupling_size_MHz": 7.16, "highest_NQR_line_MHz": 1.51}, "C1": {"Vzz_1e21_V_per_m2": 2.8, "asymmetry": 0.97}, "C2": {"Vzz_1e21_V_per_m2": 2.87, "asymmetry": 0.96}, "C3": {"Vzz_1e21_V_per_m2": 3.25, "asymmetry": 0.92}, "C4": {"Vzz_1e21_V_per_m2": 2.94, "asymmetry": 0.95}, "C5": {"Vzz_1e21_V_per_m2": 2.97, "asymmetry": 0.07}, "C6": {"Vzz_1e21_V_per_m2": 2.9, "asymmetry": 0.07}, "C7": {"Vzz_1e21_V_per_m2": 3.17, "asymmetry": 0.13}, "C8": {"Vzz_1e21_V_per_m2": 3.22, "asymmetry": 0.18}, "C9": {"Vzz_1e21_V_per_m2": 3.51, "asymmetry": 0.29}, "C10": {"Vzz_1e21_V_per_m2": 3.51, "asymmetry": 0.3}, "O1": {"Vzz_1e21_V_per_m2": 13.8, "asymmetry": 0.28, "isotope": "17O", "quadrupole_coupling_size_MHz": 8.57, "highest_NQR_line_MHz": 2.53}, "O2": {"Vzz_1e21_V_per_m2": 13.9, "asymmetry": 0.21, "isotope": "17O", "quadrupole_coupling_size_MHz": 8.59, "highest_NQR_line_MHz": 2.55}, "O3": {"Vzz_1e21_V_per_m2": 13.7, "asymmetry": 0.14, "isotope": "17O", "quadrupole_coupling_size_MHz": 8.48, "highest_NQR_line_MHz": 2.54}, "O4": {"Vzz_1e21_V_per_m2": 13.4, "asymmetry": 0.12, "isotope": "17O", "quadrupole_coupling_size_MHz": 8.28, "highest_NQR_line_MHz": 2.48}, "O5": {"Vzz_1e21_V_per_m2": 2.54, "asymmetry": 0.67, "isotope": "17O", "quadrupole_coupling_size_MHz": 1.57, "highest_NQR_line_MHz": 0.439}, "O6": {"Vzz_1e21_V_per_m2": 2.85, "asymmetry": 0.46, "isotope": "17O", "quadrupole_coupling_size_MHz": 1.76, "highest_NQR_line_MHz": 0.509}, "O7": {"Vzz_1e21_V_per_m2": 13.9, "asymmetry": 0.3, "isotope": "17O", "quadrupole_coupling_size_MHz": 8.6, "highest_NQR_line_MHz": 2.53}, "O8": {"Vzz_1e21_V_per_m2": 13.9, "asymmetry": 0.33, "isotope": "17O", "quadrupole_coupling_size_MHz": 8.58, "highest_NQR_line_MHz": 2.52}, "Se1": {"Vzz_1e21_V_per_m2": -34.6, "asymmetry": 0.11}, "Se2": {"Vzz_1e21_V_per_m2": -34.1, "asymmetry": 0.11}}}, "ground_state": {"method": "r²SCAN+rVV10", "program": "dft", "energy_above_hull_meV_per_atom": 292, "magnetic_order": "antiferromagnetic"}, "notes_on_the_results": {"notes": ["By Löwdin's projections, V1's d orbitals hold 3.32 electrons, and dxy + dx²−y² − (dxz + dyz)/2 − dz² is +0.28, with z along the axis of Vzz; V2's d orbitals hold 3.32 electrons, and dxy + dx²−y² − (dxz + dyz)/2 − dz² is +0.26, with z along the axis of Vzz. These counts move charge from anions to cations, so they compare only between sites with like neighbours, and to about 0.03 electron. A positive imbalance makes Vzz more positive, but uneven p orbitals, which aren't counted, often outweigh it.", "Where the asymmetry is near 1, Vzz's sign and axis say little."]}, "run_times": {"this_property": ["r²SCAN+rVV10 single point with electric field gradients (128 atoms, 48 k-points, spin-polarised): 14 min on 16 vCPUs (AMD EPYC).", "r²SCAN+rVV10 single point (128 atoms, 48 k-points, spin-polarised): 17 min on 16 vCPUs (AMD EPYC).", "Together these used 8.1 vCPU-hours."]}}